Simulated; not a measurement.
{"formula": "Fr2TlSbBr6", "space_group": "Fm-3m", "property": "refractive index and optical absorption", "method": {"name": "r²SCAN with spin–orbit coupling, by independent particles, with the shift that would give HSE06's gap without the coupling, and without excitons, local fields or phonons", "program": "dft", "known_error": "In our tests it missed 15 measured gaps of compounds of Tl, Pb or Bi by 0.4 eV on average, mostly too low, and eight refractive indices were 4% too high."}, "notes": ["Each transition is smeared by 0.1 eV, which limits how well an onset is placed.", "In our tests on five halides of Tl or Pb, HSE06's gap with the coupling was 0.4 to 1.0 eV narrower than the measured one.", "The remaining notes are on the crystal's structure and ground state.", "Nearly all the compounds of Fr from which the hull is built are copies of like elements' compounds, so a missing competing phase is likelier than usual.", "Without spin–orbit coupling, the gap in r²SCAN+rVV10 of a halide of Tl or Pb is typically about 10% too narrow.", "With spin–orbit coupling a gap in r²SCAN+rVV10 is usually too narrow, so it needn't be nearer the real one than the gap without."], "caution": "Some of these results are doubtful; see the notes after them.", "values": {"refractive_index_at_long_wavelengths": 2.39, "electronic_permittivity": 5.7, "refractive_index_at_589_nm": 2.68, "abbe_number": null, "onset_of_direct_absorption_at_1_per_μm_eV": 0.85, "onset_above_band_gap_eV": 0.14, "onset_of_direct_absorption_at_10_per_μm_eV": 2.09, "direct_absorption_at_589_nm_per_μm": 10, "efficiency_of_an_ideal_solar_cell_0.5_μm_thick_by_direct_absorption_percent": 20.0}, "structure": {"cell": {"a": 11.704}, "sites": [["Fr", "8c", 0.25, 0.25, 0.25], ["Tl", "4a", 0, 0, 0], ["Sb", "4b", 0.5, 0.5, 0.5], ["Br", "24e", 0.2621, 0, 0]], "relaxed_in": "r²SCAN+rVV10", "starting_structure": "a guess, made by putting other elements into another crystal's structure, with its cell estimated from like compounds, by learned potentials and a fit to DFT's volumes"}, "ground_state": {"method": "r²SCAN+rVV10", "program": "dft", "energy_above_hull_meV_per_atom": 29, "magnetic_order": "none"}, "notes_on_the_results": {"notes": ["Every transition is moved up by 0.20 eV, which without the coupling would make the least direct gap 1.33 eV, as in HSE06. The coupling narrows r²SCAN's least direct gap by 0.62 eV, to 0.51 eV, which the shift makes 0.71 eV. It narrows r²SCAN's band gap by 0.62 eV, and the same change turns the 1.33 eV in HSE06 into 0.71 eV.", "Up to 8 eV, the mean ε₂, smoothed by 0.1 eV, has peaks of 4.5 at 3.1 eV and 4.5 at 3.8 eV.", "Light of 589 nm lies above the direct gap, so the index there is the real part of a complex one, which we haven't tested and which can change fast with the wavelength. The index doesn't rise from 656 nm to 486, where it is 2.66 and 2.50, so it has no Abbe number.", "Sunlight (AM1.5G) offers 59.9 mA/cm² above the band gap of 0.71 eV, of which a film 500 nm thick on a mirror, with no reflection at its front, absorbs 50.2. With only the radiative loss of a perfect absorber with that gap, a film's efficiency would be 20.0%.", "Without the coupling, by the same functional and shift, absorption would reach 1 per μm at 1.37 eV, which is 0.04 eV above its band gap of 1.33 eV; at 589 nm the absorption would be 7.8 per μm and the index 2.64; a film's efficiency would be 31.9%."]}, "run_times": {"this_property": ["r²SCAN single point, 2 runs (10 atoms): 4 s (3×3×3 k-mesh) and 6 s (5×5×5 k-mesh) on 4 vCPUs (AMD EPYC).", "r²SCAN single point with band energies, 2 runs (10 atoms, 3×3×3 k-mesh): 10 s (bands at 22 k-points) and 10 s (bands at 2 k-points) on 4 vCPUs.", "HSE06 single point (10 atoms, 4×4×4 k-mesh): 10 s on 16 vCPUs (AMD EPYC).", "r²SCAN+SOC single point with band energies (10 atoms, 3×3×3 k-mesh, with a search for the band edges over many further k-points): 52 s on 16 vCPUs (Intel Xeon).", "r²SCAN+SOC ground state and band symmetries (10 atoms, 4×4×4 k-mesh): 83 s on 16 vCPUs (Intel Xeon).", "r²SCAN+SOC single point with independent-particle optics (10 atoms, 4×4×4 k-mesh, 20×20×20 k-mesh for the optics, 134 empty bands): 14 min on 32 vCPUs (AMD EPYC).", "r²SCAN single point with independent-particle optics (10 atoms, 4×4×4 k-mesh, 20×20×20 k-mesh for the optics, 67 empty bands): 4.7 min on 16 vCPUs (Intel Xeon).", "r²SCAN single point with independent-particle optics (10 atoms, 4×4×4 k-mesh, 67 empty bands, k·p interpolation between the k-points): 2.6 min on 4 vCPUs (Intel Xeon).", "Together these used 9.6 vCPU-hours."]}}